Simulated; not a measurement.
{"material": "amorphous SiO₂/largely crystalline HfO₂ with an oxide layer of 50% La and 50% Na", "family": "dipole layers between amorphous silica and largely crystalline hafnia", "design": {"dopant": "Na", "codopant": "La", "share": 50}, "added_cations_1e14_per_cm2": {"La": 3.63, "Na": 3.63}, "method": "Learned potentials made this structure. NEP89 quenched the two films, and PET-MAD relaxed them, and then, with every mass set to 25 u, melted the middle of the stack at 5000 K, held it at 3200 K for 4.5 ps, cooled it to 1400 K in 9 ps and then to 100 K, and relaxed it. r²SCAN at 500 eV (PAW, Γ point, dipole correction) then relaxed it for up to 12 steps, towards 0.12 eV/Å. Atoms tagged 0 stayed where the potentials put them, and those tagged 2 moved as one body. The undoped stacks' and crystalline oxides' values were calculated beforehand in the DFT code, with the same PAW files. A threshold shift is the vacuum step of a blank, which is the same stack with a layer of HfO₂, less this stack's.", "check_against_measurements": "This method missed its check: for six elements, differences between mean shifts were 0.32 V off, where 0.25 was allowed and predicting no change gives 0.44. That supports a large change's direction, and not its size. The other quantities are unchecked. No measured shift was compared for Na.", "limits": "There is no silicon channel, gate metal or fixed charge, and the layer was put at the interface by hand. The potentials have no explicit long-range electrostatics. PET-MAD's energies favour large dipoles more than r²SCAN's do, so it probably exaggerates differences between layers. The slab's free faces can set its gap. The melt's height is fixed by an assumed volume for each oxide, which the added thickness mostly repeats.", "note": "This is one small glass. Its step scatters from glass to glass by 0.6 to 1.2 V, depending on the layer, so only the mean of many is a prediction. A state's shares are as the DFT code divides it among the atoms, and another division would give other shares.", "zero_of_the_shifts": "The blank only adds HfO₂ to HfO₂, which should shift nothing, yet its vacuum step lies 0.26 ± 0.05 V from that of the stack with no layer, for an unknown cause. So the zero of these shifts is unsure by about that much, and those from the blank were mostly more negative than the measured ones.", "threshold_shift_of_all_cells_V": {"mean": -1.167, "standard_error": 0.083, "cells": 125, "mean_from_the_stack_with_no_layer": -0.897}, "r2SCAN": {"vacuum_step_hafnia_less_silica_eV": 0.691, "slab_gap_eV": 2.355, "highest_filled_state_shares": {"Si": 0.0, "O": 0.95, "Hf": 0.05, "Na": 0.0, "La": 0.0}, "lowest_empty_state_shares": {"Si": 0.51, "O": 0.48, "Hf": 0.0, "Na": 0.01, "La": 0.0}, "threshold_shift_V": -2.096, "largest_force_left_eV_per_angstrom": 0.081, "dopants": {"La": {"effective_coordination_number": 5.42, "oxygen_bond_angstrom": 2.442, "share_of_its_oxygens_on_Si": 0.4, "share_of_its_oxygens_on_Hf": 0.65}, "Na": {"effective_coordination_number": 3.38, "oxygen_bond_angstrom": 2.346, "share_of_its_oxygens_on_Si": 0.93, "share_of_its_oxygens_on_Hf": 0.07}}, "Si_O_Si_bridges": 42, "oxygens_on_one_Si": 11, "O_O_bonds": 0}, "structure_from_the_learned_potentials": {"cell_angstrom": [10.5, 10.5, 29.0], "elements": "Si O Si O O Si Si O Si O O O O Si O Si O O O O Si O Si O O Si Si Si O O O O Si O O Si O O O Si O O O Si O Si O O O O O O O Si Si O O O O O O O Si Si Si O Si O O Si O O O Hf O O O Hf Hf O Hf O O O O O O O O O O Hf O O O Hf O O O Hf O O O O O Hf O O O Hf O Hf O Hf Hf O Hf O O O O O Hf Hf O Hf Hf O O O Hf O Hf Hf O O Hf O O O Hf O Hf Hf O Na O O O La O La Na O O Na O La La Na", "tags": "0000110001101111111110100001111010101101010011010100110011100000000011001221112122121221222111111121221122212212212212111222111122122112212221111111111111111111", "positions_angstrom": [[4.75, 7.036, 8.72], [2.42, 5.132, 5.974], [0.911, 1.338, 6.238], [9.968, 1.146, 5.47], [9.418, 4.729, 12.704], [7.1, 5.426, 9.339], [4.015, 5.354, 6.351], [6.361, 6.863, 8.93], [9.177, 10.267, 5.902], [10.443, 8.074, 10.172], [5.145, 1.075, 12.644], [8.077, 5.046, 8.072], [8.533, 3.107, 10.884], [4.021, 1.087, 11.489], [5.846, 4.449, 9.706], [1.014, 0.803, 12.681], [3.048, 4.577, 10.315], [8.198, 5.598, 10.532], [3.958, 10.133, 10.712], [2.166, 8.891, 9.224], [1.667, 4.746, 9.479], [4.184, 5.686, 7.96], [3.167, 8.744, 10.473], [8.884, 2.545, 8.184], [4.571, 6.675, 5.563], [6.017, 2.934, 6.326], [1.333, 4.062, 6.567], [6.652, 1.037, 13.353], [2.266, 8.137, 11.689], [2.291, 5.827, 14.4], [2.535, 1.205, 12.158], [9.097, 10.41, 7.542], [9.338, 4.537, 11.139], [2.568, 8.235, 5.582], [4.322, 2.328, 10.45], [8.727, 3.839, 7.211], [0.497, 9.953, 11.941], [6.45, 0.723, 10.037], [7.56, 3.459, 6.122], [0.593, 8.353, 11.736], [10.188, 4.301, 6.574], [4.963, 4.505, 12.13], [1.618, 2.688, 5.732], [0.97, 7.788, 8.935], [1.532, 6.296, 9.021], [9.014, 1.639, 11.342], [4.386, 8.223, 7.659], [6.909, 2.352, 14.245], [6.209, 0.022, 7.578], [9.421, 0.763, 9.977], [0.701, 8.116, 7.4], [10.209, 9.089, 5.382], [0.276, 4.462, 10.306], [4.573, 3.989, 10.708], [6.171, 10.5, 5.948], [0.667, 1.459, 7.838], [10.415, 7.439, 12.787], [3.602, 3.276, 14.461], [4.207, 7.512, 10.166], [5.818, 1.536, 5.487], [7.659, 10.104, 5.372], [1.819, 3.884, 8.089], [4.148, 8.184, 6.036], [5.887, 1.155, 8.688], [1.2, 8.951, 6.096], [4.926, 4.071, 5.934], [9.696, 1.158, 8.428], [5.078, 9.391, 5.447], [0.334, 7.766, 16.013], [2.573, 4.362, 15.052], [1.77, 10.483, 6.108], [5.759, 2.565, 7.897], [4.699, 7.909, 18.515], [4.363, 2.501, 23.203], [0.362, 9.505, 21.615], [6.97, 0.694, 19.945], [4.246, 2.87, 18.372], [5.695, 9.364, 19.419], [7.029, 7.751, 22.1], [4.152, 0.962, 16.467], [4.365, 6.0, 23.202], [3.22, 0.752, 23.625], [1.891, 9.748, 17.911], [5.662, 7.75, 23.573], [1.404, 5.81, 17.893], [0.365, 6.003, 21.615], [5.613, 9.504, 21.617], [6.823, 7.74, 20.012], [0.41, 4.251, 23.57], [8.139, 2.501, 21.812], [8.141, 6.002, 21.81], [2.745, 4.329, 18.34], [7.58, 7.815, 15.79], [9.696, 0.824, 19.668], [6.651, 4.208, 19.969], [5.752, 6.091, 19.304], [7.916, 0.876, 12.264], [6.639, 9.867, 17.682], [8.469, 4.252, 23.623], [0.16, 5.976, 19.416], [5.61, 2.502, 21.616], [3.221, 7.752, 23.624], [3.949, 5.437, 19.352], [1.181, 7.752, 19.921], [0.36, 2.5, 21.612], [9.614, 2.5, 23.2], [3.218, 4.252, 23.628], [4.398, 8.342, 15.554], [5.66, 4.25, 23.572], [9.617, 9.5, 23.203], [9.478, 2.381, 17.675], [9.614, 6.0, 23.2], [0.413, 0.752, 23.572], [8.271, 4.42, 17.744], [1.778, 4.252, 22.099], [2.891, 9.502, 21.813], [3.03, 0.944, 18.102], [5.613, 6.001, 21.615], [9.003, 10.414, 16.432], [9.32, 9.117, 18.677], [9.514, 4.231, 19.433], [8.471, 0.753, 23.627], [4.365, 9.502, 23.202], [7.028, 0.752, 22.102], [1.682, 2.511, 17.958], [0.557, 9.657, 19.506], [6.126, 9.124, 15.841], [9.161, 6.38, 18.045], [2.888, 2.502, 21.814], [2.892, 6.0, 21.813], [5.794, 2.37, 19.517], [5.661, 0.753, 23.574], [1.777, 0.751, 22.098], [9.184, 8.307, 16.853], [6.448, 5.253, 17.601], [8.14, 9.502, 21.819], [1.779, 7.751, 22.099], [4.467, 0.518, 19.419], [8.47, 7.749, 23.626], [0.412, 7.753, 23.571], [7.027, 4.251, 22.099], [8.802, 4.328, 15.87], [8.326, 0.672, 18.182], [0.219, 2.538, 19.42], [3.404, 4.744, 16.461], [3.522, 6.209, 12.601], [6.572, 10.227, 14.277], [1.058, 3.772, 15.239], [1.48, 4.25, 19.993], [5.279, 3.018, 16.052], [0.988, 0.8, 14.26], [2.701, 7.624, 16.85], [7.027, 4.319, 12.993], [1.691, 0.857, 19.983], [10.388, 1.886, 12.174], [7.899, 9.33, 9.941], [6.98, 2.373, 17.852], [10.371, 5.885, 14.539], [9.849, 2.172, 15.361], [3.223, 0.997, 14.48]]}, "structure_after_r2SCAN": {"cell_angstrom": [10.5, 10.5, 29.0], "elements": "Si O Si O O Si Si O Si O O O O Si O Si O O O O Si O Si O O Si Si Si O O O O Si O O Si O O O Si O O O Si O Si O O O O O O O Si Si O O O O O O O Si Si Si O Si O O Si O O O Hf O O O Hf Hf O Hf O O O O O O O O O O Hf O O O Hf O O O Hf O O O O O Hf O O O Hf O Hf O Hf Hf O Hf O O O O O Hf Hf O Hf Hf O O O Hf O Hf Hf O O Hf O O O Hf O Hf Hf O Na O O O La O La Na O O Na O La La Na", "tags": "0000110001101111111110100001111010101101010011010100110011100000000011001221112122121221222111111121221122212212212212111222111122122112212221111111111111111111", "positions_angstrom": [[4.75, 7.036, 8.72], [2.42, 5.132, 5.974], [0.911, 1.338, 6.238], [9.968, 1.146, 5.47], [9.445, 4.732, 12.711], [7.106, 5.433, 9.345], [4.015, 5.354, 6.351], [6.361, 6.863, 8.93], [9.177, 10.267, 5.902], [10.467, 8.056, 10.184], [5.221, 1.021, 12.587], [8.077, 5.046, 8.072], [8.582, 3.097, 10.903], [4.062, 1.077, 11.475], [5.856, 4.445, 9.686], [1.073, 0.755, 12.685], [3.068, 4.576, 10.3], [8.21, 5.59, 10.532], [3.985, 10.134, 10.665], [2.174, 8.892, 9.204], [1.681, 4.753, 9.482], [4.184, 5.686, 7.96], [3.174, 8.757, 10.456], [8.884, 2.545, 8.184], [4.571, 6.675, 5.563], [6.017, 2.934, 6.326], [1.333, 4.062, 6.567], [6.719, 0.974, 13.306], [2.29, 8.15, 11.679], [2.411, 5.616, 14.231], [2.574, 1.165, 12.131], [9.097, 10.41, 7.542], [9.36, 4.544, 11.153], [2.568, 8.235, 5.582], [4.332, 2.34, 10.453], [8.727, 3.839, 7.211], [0.503, 9.943, 11.908], [6.465, 0.743, 10.034], [7.56, 3.459, 6.122], [0.618, 8.335, 11.749], [10.188, 4.301, 6.574], [5.015, 4.526, 12.113], [1.618, 2.688, 5.732], [0.97, 7.788, 8.935], [1.547, 6.297, 8.994], [9.086, 1.639, 11.357], [4.386, 8.223, 7.659], [7.018, 2.295, 14.161], [6.209, 0.022, 7.578], [9.482, 0.783, 9.982], [0.701, 8.116, 7.4], [10.209, 9.089, 5.382], [0.287, 4.468, 10.294], [4.594, 3.995, 10.708], [6.171, 10.5, 5.948], [0.667, 1.459, 7.838], [10.446, 7.423, 12.8], [3.744, 3.076, 14.395], [4.206, 7.513, 10.159], [5.818, 1.536, 5.487], [7.659, 10.104, 5.372], [1.819, 3.884, 8.089], [4.148, 8.184, 6.036], [5.887, 1.155, 8.688], [1.2, 8.951, 6.096], [4.926, 4.071, 5.934], [9.696, 1.158, 8.428], [5.078, 9.391, 5.447], [0.451, 7.699, 15.999], [2.723, 4.191, 14.949], [1.77, 10.483, 6.108], [5.759, 2.565, 7.897], [4.872, 7.912, 18.504], [4.612, 2.449, 23.148], [0.611, 9.453, 21.56], [7.21, 0.655, 19.897], [4.439, 2.815, 18.339], [5.916, 9.314, 19.398], [7.278, 7.699, 22.045], [4.417, 0.835, 16.456], [4.614, 5.948, 23.147], [3.468, 0.7, 23.57], [2.114, 9.719, 17.859], [5.91, 7.698, 23.518], [1.559, 5.715, 17.797], [0.614, 5.951, 21.559], [5.862, 9.452, 21.561], [7.047, 7.684, 19.944], [0.659, 4.199, 23.514], [8.388, 2.449, 21.756], [8.39, 5.95, 21.754], [2.934, 4.267, 18.251], [7.679, 7.818, 15.755], [9.935, 0.767, 19.646], [6.882, 4.159, 19.896], [5.958, 6.034, 19.268], [7.975, 0.791, 12.191], [6.859, 9.802, 17.664], [8.718, 4.2, 23.567], [0.368, 5.917, 19.362], [5.859, 2.45, 21.561], [3.47, 7.7, 23.569], [4.129, 5.45, 19.197], [1.411, 7.694, 19.815], [0.608, 2.448, 21.557], [9.863, 2.448, 23.144], [3.467, 4.2, 23.572], [4.523, 8.28, 15.532], [5.909, 4.198, 23.517], [9.866, 9.448, 23.148], [9.657, 2.333, 17.679], [9.863, 5.948, 23.145], [0.662, 0.7, 23.517], [8.451, 4.361, 17.745], [2.026, 4.2, 22.044], [3.14, 9.45, 21.757], [3.262, 0.904, 18.091], [5.862, 5.949, 21.56], [9.17, 10.388, 16.383], [9.543, 9.094, 18.617], [9.738, 4.182, 19.406], [8.72, 0.701, 23.572], [4.614, 9.45, 23.146], [7.276, 0.7, 22.046], [1.884, 2.436, 17.898], [0.78, 9.61, 19.46], [6.221, 9.119, 15.84], [9.332, 6.331, 18.019], [3.137, 2.45, 21.759], [3.141, 5.948, 21.758], [6.005, 2.305, 19.467], [5.91, 0.701, 23.519], [2.026, 0.699, 22.042], [9.303, 8.249, 16.818], [6.633, 5.209, 17.555], [8.388, 9.45, 21.764], [2.028, 7.699, 22.043], [4.705, 0.488, 19.402], [8.719, 7.697, 23.571], [0.661, 7.701, 23.516], [7.276, 4.199, 22.043], [8.948, 4.26, 15.852], [8.545, 0.61, 18.17], [0.442, 2.488, 19.385], [3.558, 4.611, 16.346], [3.672, 6.281, 12.607], [6.649, 10.147, 14.195], [1.206, 3.627, 15.196], [1.717, 4.198, 19.929], [5.456, 2.961, 16.022], [1.097, 0.677, 14.255], [2.888, 7.61, 16.969], [7.089, 4.313, 13.027], [1.934, 0.804, 19.928], [10.441, 1.864, 12.222], [7.906, 9.455, 10.488], [7.157, 2.312, 17.787], [10.552, 5.789, 14.555], [9.974, 2.075, 15.362], [3.328, 0.831, 14.522]]}, "run_times": ["melt and quench of 2 cells with the learned potential PET-MAD, 64 runs (160 atoms): 2,275 to 6,032 s each on 4 vCPUs (AMD EPYC, Intel Xeon).", "r²SCAN relaxation, 125 runs (160 atoms): 146 to 963 s each on 16 vCPUs (AMD EPYC, Intel Xeon).", "HSE06 single point, 4 runs (160 atoms): 442 to 851 s each on 16 vCPUs (AMD EPYC, Intel Xeon)."]}